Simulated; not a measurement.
{"formula": "Cs3ScPu2Te6", "space_group": "C2/m", "property": "magnetic ordering temperature, exchange couplings and magnons", "method": {"name": "r²SCAN linear response, with a classical Monte Carlo", "program": "The DFT code and UppASD 6.0.2", "known_error": "Our tests had too few crystals with such spins to give its error."}, "notes": ["These values belong to the calculated collinear order, which may well not be the real one, and another order would have others.", "The spins are turned slightly, with all the electrons free to relax, and the energy is mapped on E = −Σ J e·e over pairs of unit vectors, so a positive J favours parallel spins.", "The response is on a k-mesh of 40 points, with 252 empty bands and a smearing of 0.05 eV.", "The Curie–Weiss temperature is much rougher than an ordering temperature, and can have the wrong sign where couplings compete.", "With the same couplings, quantum spins S would have mean-field and Curie–Weiss temperatures (S + 1)/S times as large as these classical ones.", "The remaining notes are on the crystal's structure and ground state.", "A partly filled 5f shell has several states in r²SCAN, and a calculation can end in one that is up to 0.1 eV per atom above the lowest, with another gap and another ranking of the magnetic orders.", "With moments on an open 5f shell, the gap in r²SCAN+rVV10 was typically one to two thirds of HSE06's in our tests, both without spin–orbit coupling, which may narrow them.", "r²SCAN+rVV10 can choose the wrong magnetic order, or give one to a crystal that really has none."], "caution": "Some of these results are doubtful; see the notes after them.", "structure": {"cell": {"a": 7.799, "b": 13.68, "c": 9.18, "beta": 106.79}, "sites": [["Cs", "2a", 0, 0, 0], ["Cs", "4g", 0, 0.3273, 0], ["Sc", "2d", 0, 0.5, 0.5], ["Pu", "4h", 0, 0.1659, 0.5], ["Te", "4i", 0.2461, 0, 0.691], ["Te", "8j", 0.2206, 0.3417, 0.6876]], "relaxed_in": "r²SCAN+rVV10", "starting_structure": "a calculated one from the Alexandria database"}, "values": {"neel_temperature_K": null}, "ground_state": {"method": "r²SCAN+rVV10", "program": "dft", "energy_above_hull_meV_per_atom": 8, "magnetic_order": "antiferromagnetic"}, "notes_on_the_results": {"notes": ["Because of the f moments of Pu, none of the figures below is given as a value.", "In this calculation it is an insulator. Its spins are Pu 5.01 μB, with what they induce around them. Spin–orbit coupling is left out, and the functional describes the f moments of Pu badly, so what follows may be far from the truth.", "The chief couplings in meV, each with the first atom's number of such neighbours and how their spins lie: Pu–Pu +1.93 (2 at 4.53 Å, parallel), −0.30 (1 at 4.53 Å, opposed), −0.02 (2 at 7.80 Å, parallel), −0.09 (2 at 9.02 Å, opposed).", "All of one atom's couplings add up to: Pu +4.32 meV. In such a sum each counts as positive where it favours this order. The model fades them out between 7 and 14 Å, and each sum is of the faded ones, though the chief couplings are given whole. In the model, parallel spins lie 0.51 meV per spin above this order, with the structure held.", "Cooled in UppASD, the model ends in another collinear order, under 0.01 meV per spin below this order. That gain is only 0.2% of the cooled state's energy. In that state the Pu–Pu pairs at 9.18 Å that are parallel in this order have a mean cosine of −1.00, and the Pu–Pu pairs at 10.19 Å that are parallel in this order have a mean cosine of −1.00. It differs only in how its layers are stacked, so it counts as the same.", "In a classical Monte Carlo (UppASD) it orders at 5.1 K, against 17 K in mean field. In one direction its order has next to no stiffness, since its layers or chains are hardly coupled or since couplings cancel, and a lone layer or chain of such spins never quite orders. So the Monte Carlo's figure is only an estimate: the temperature at which the order spreads across the finite sample that was simulated, or across one of its layers. Whether and where the real crystal orders would depend on its anisotropy and on quantum fluctuations, which are left out. The Curie–Weiss temperature is +13 K for these classical spins.", "Since this order isn't stable in the model, it has no magnons.", "In our tests this response put near neighbours' couplings up to about 4 meV too far in favour of the order that it started from. With couplings as weak as these, that can decide whether the order is stable, and raise its temperature and its magnons' energies and speeds.", "The remaining notes are on the crystal's structure and ground state.", "The ground state's moments on plutonium are the spins alone, without the orbital moments that spin–orbit coupling brings. The real moments on plutonium, and their order, may be quite different, or they may vanish.", "The ground state's band edges weren't searched for again with spin–orbit coupling, so its gap with that may be too wide."]}, "run_times": {"this_property": ["r²SCAN single point (24 atoms, 20 k-points, spin-polarised, light settings): 65 s on 16 vCPUs (Intel Xeon).", "r²SCAN single point with exchange couplings (24 atoms, 40 k-points, spin-polarised): 23 min on 32 vCPUs (Intel Xeon).", "UppASD, classical Heisenberg Monte Carlo temperature scan with the model's ground state (4 spins and 104 couplings per cell, supercells of some thousands of spins): 35 s on 16 vCPUs (AMD EPYC).", "Together these used 13 vCPU-hours."]}}